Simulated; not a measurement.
{"formula": "Ni2Ge3S3", "space_group": "R-3", "property": "orbital make-up of the electronic states", "method": {"name": "r²SCAN, with Löwdin's projections of the states", "program": "our DFT code", "known_error": "In our tests on 61 crystals, our DFT code and VASP agreed within 0.05 eV on a centre and 1 point on a share nine times in ten, but another choice of orbitals often changes a share by 10 to 60% of itself, and typically moves a centre by 0.1 eV, or by 0.3 for an early metal's d and 0.7 for a metal's p."}, "notes": ["Our DFT code projects the states on free atoms' orbitals, made orthogonal by Löwdin's method, and our own script averages over energy, so counts and shares are approximate.", "A shell's centre is the mean energy of the middle 80% of its filled states, over all its element's atoms, and its marks are the means around their 10% and 90% points. Its count includes its share of the bonds, so a formally empty shell has one too.", "Energies are from the Fermi level, and states are counted down to −12 eV, or −17 for Ge 4s, Ge 4p and S 3p. A shell may have gaps between its marks, so its centre is a mean and needn't be a level. Weight in a distant band can pull a mark far out, and the centre too.", "Densities of states are of both spins, and are converged to about 5%, except beside narrow peaks and in dips. Those at the Fermi level are averaged over about 0.1 eV, so beside a steep edge they take in its tail.", "The rest of the states lies in shells that aren't named, such as most elements' outer s, or in no orbital, as between the atoms. Most metals' empty p shells aren't projected on, so their neighbours' counts and shares take in part of that weight.", "The remaining notes are on the crystal's structure and ground state.", "r²SCAN can give a metal moments that are too large, or that the real one lacks, and can choose the wrong order."], "structure": {"cell": {"a": 11.553, "c": 14.165}, "sites": [["Ni", "6c", 0, 0, 0.2454], ["Ni", "18f", 0.0002, 0.4994, 0.7557], ["Ge", "18f", 0.0152, 0.8353, 0.337], ["Ge", "18f", 0.0545, 0.4547, 0.6025], ["S", "18f", 0.0238, 0.8383, 0.8341], ["S", "18f", 0.0524, 0.4542, 0.0969]], "relaxed_in": "r²SCAN", "starting_structure": "a calculated one from the Alexandria database"}, "values": {"filled_shells": {"Ni 3d": {"electrons_per_atom": 8.7, "centre_eV": -2.96, "lower_mark_eV": -4.9, "upper_mark_eV": -1.8}, "Ge 4s": {"electrons_per_atom": 1.6, "centre_eV": -8.63, "lower_mark_eV": -12.4, "upper_mark_eV": -3.0}, "Ge 4p": {"electrons_per_atom": 2.3, "centre_eV": null, "lower_mark_eV": null, "upper_mark_eV": -1.9}, "S 3p": {"electrons_per_atom": 4.5, "centre_eV": -4.83, "lower_mark_eV": -8.3, "upper_mark_eV": -2.1}}, "states_at_the_fermi_level_per_eV_per_atom": 0.41, "mean_states_per_eV_per_atom_in_ranges_from_the_fermi_level": {"−1.5 to 0 eV": 0.18, "−0.3 to 0 eV": 0.23, "0 to 0.3 eV": 0.48, "0 to 1.5 eV": 0.41}, "shares_at_the_fermi_level_percent": {"Ni 3d": 48, "S 3p": 17, "Ge 4p": 16, "Ge 4s": 12, "the rest": 7}, "states_at_the_fermi_level_per_eV_per_atom_of_its_element": {"Ni 3d": 0.79, "Ge 4s": 0.13, "Ge 4p": 0.17, "S 3p": 0.19}}, "ground_state": {"method": "r²SCAN", "program": "our DFT code", "energy_above_hull_meV_per_atom": 61, "magnetic_order": "ferromagnetic"}, "notes_on_the_results": {"notes": ["Part of Ge 4p lies far down, among the s bands, which pull its lower mark down to −12.0 eV, and can pull its centre too, which comes out at −4.75 eV, so neither is given as a value.", "Within 1.5 eV of the Fermi level the density of states, per eV and atom and averaged over about 0.1 eV, is highest (0.49) at +0.20 eV. Within 1.5 eV of the Fermi level it is lowest (0.029) at −1.20 eV."]}, "run_times": {"this_property": ["Our DFT code, r²SCAN single point with density of states (32 atoms, 5×5×5 k-mesh, 8×8×8 k-mesh for the density of states, spin-polarised): 2.3 min on 16 vCPUs (AMD EPYC)."]}}